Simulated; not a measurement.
{"formula": "RhSn2", "space_group": "I4/mcm", "property": "shifts of the vibrations at Γ with pressure", "method": {"name": "harmonic modes at Γ, from force constants by perturbation theory in r²SCAN, in cells with 2% less and more volume, with the shape and atoms relaxed", "program": "The DFT code, with our own scripts for the modes and their slopes", "known_error": "In our only test on a metal, Sb, the slope was nearly twice the measured one, while in 14 insulators without moments, half of 62 measured slopes, all under 10 cm⁻¹ per GPa, were met within 0.4."}, "notes": ["A Grüneisen parameter is −d ln ν/d ln V, and a slope is that times the frequency over the bulk modulus, both at zero pressure and 0 K.", "In our tests, two codes' Grüneisen parameters differed by up to 0.15 for lines above 170 cm⁻¹, and mostly by up to 0.4 for those from 90 to 150, and none under 90 was compared. For a line near 90 cm⁻¹ that pressure softens fast, they were −5.9 and −4.4.", "In our tests on 20 non-magnetic metals in r²SCAN, 1.5 times the k-points along each axis changed the highest line's Grüneisen parameter by 3% or less in 18, and by 10 and 14% in the other two.", "The k-points can move a metal's low modes far: in our tests a denser mesh raised one by half in one metal, and made a large imaginary one real in another.", "The values leave out spin–orbit coupling.", "The remaining notes are on the crystal's structure and ground state.", "A real form can lie above another if it is made at high pressure or temperature. DFT can also misrank two forms, as r²SCAN puts rutile above anatase, and hcp Co above bcc."], "caution": "Some of these results are doubtful; see the notes after them.", "structure": {"cell": {"a": 6.435, "c": 5.71}, "sites": [["Rh", "4a", 0, 0, 0.25], ["Sn", "8h", 0.1623, 0.6623, 0]], "relaxed_in": "r²SCAN", "starting_structure": "a measured one from the Crystallography Open Database"}, "values": {"highest_mode_slope_cm-1_per_GPa": 4.6, "highest_mode_gruneisen_parameter": 2.48, "least_gruneisen_parameter_of_modes_from_50_cm-1": 1.1, "modes": [{"frequency_cm-1": 88, "symmetry": "Eg", "allowed_in": "Raman", "gruneisen_parameter": 1.1, "slope_cm-1_per_GPa": 0.8, "kinetic_energy_and_motion": "Rh 71%, Sn 29%"}, {"frequency_cm-1": 94, "symmetry": "B1u", "allowed_in": "neither Raman nor infrared", "gruneisen_parameter": 2.9, "slope_cm-1_per_GPa": 2.2, "kinetic_energy_and_motion": "Sn 100%"}, {"frequency_cm-1": 105, "symmetry": "Eu", "allowed_in": "infrared", "gruneisen_parameter": 1.6, "slope_cm-1_per_GPa": 1.4, "kinetic_energy_and_motion": "Sn 80%, Rh 20%"}, {"frequency_cm-1": 113, "symmetry": "B1g", "allowed_in": "Raman", "gruneisen_parameter": 2.9, "slope_cm-1_per_GPa": 2.7, "kinetic_energy_and_motion": "Sn 100%"}, {"frequency_cm-1": 116, "symmetry": "A2u", "allowed_in": "infrared", "gruneisen_parameter": 2.9, "slope_cm-1_per_GPa": 2.7, "kinetic_energy_and_motion": "Rh 70%, Sn 30%"}, {"frequency_cm-1": 126, "symmetry": "A2g", "allowed_in": "neither Raman nor infrared", "gruneisen_parameter": 1.8, "slope_cm-1_per_GPa": 1.9, "kinetic_energy_and_motion": "Sn 91%"}, {"frequency_cm-1": 138, "symmetry": "Eg", "allowed_in": "Raman", "gruneisen_parameter": 2.7, "slope_cm-1_per_GPa": 3.1, "kinetic_energy_and_motion": "Sn 71%, Rh 29%"}, {"frequency_cm-1": 146, "symmetry": "A1g", "allowed_in": "Raman", "gruneisen_parameter": 2.3, "slope_cm-1_per_GPa": 2.8, "kinetic_energy_and_motion": "Sn 100%"}, {"frequency_cm-1": 169, "symmetry": "Eu", "allowed_in": "infrared", "gruneisen_parameter": 2.9, "slope_cm-1_per_GPa": 4.0, "kinetic_energy_and_motion": "Rh 50%, Sn 50%"}, {"frequency_cm-1": 170, "symmetry": "B2g", "allowed_in": "Raman", "gruneisen_parameter": 1.99, "slope_cm-1_per_GPa": 2.8, "kinetic_energy_and_motion": "Sn 100%"}, {"frequency_cm-1": 228, "symmetry": "A2g", "allowed_in": "neither Raman nor infrared", "gruneisen_parameter": 2.48, "slope_cm-1_per_GPa": 4.6, "kinetic_energy_and_motion": "Rh 91%"}], "bulk_modulus_GPa": 122, "percent_change_of_axes_for_1_percent_of_volume": {"a": 0.31, "c": 0.38}}, "ground_state": {"method": "r²SCAN", "program": "dft", "energy_above_hull_meV_per_atom": 51, "magnetic_order": "none"}, "notes_on_the_results": {"notes": ["If it's really a metal, free electrons largely hide the infrared lines.", "A separate calculation of its harmonic spectrum, by frozen waves, found no imaginary mode at its own wavevectors.", "The remaining notes are on the crystal's structure and ground state.", "The crystal lies 51 meV per atom above another structure of this formula, one built by analogy with a form of IrSn₂, in space group Fm-3m."]}, "run_times": {"this_property": ["r²SCAN relaxation in a fixed cell, 7 runs (6 atoms, 9×9×9 k-mesh): from 6 s (1 step) to 11 s (2 steps) on 16 vCPUs (Intel Xeon), summing to 60 s.", "r²SCAN DFPT Γ-point phonons with their ground state, 3 runs (6 atoms, 9×9×9 k-mesh): 2.8 to 5.8 min each on 16 vCPUs, summing to 13 min.", "Together these used 3.6 vCPU-hours."]}}